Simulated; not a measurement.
{"formula": "RuAs2", "space_group": "Pnnm", "property": "relaxed structure and ground state", "method": {"name": "LDA", "program": "dft", "in_general": "The crystal is relaxed with density functional theory in a plane-wave PAW code, using LDA, the local density approximation, with spin. DFT starts from a learned potential's guess (PET-MAD or PET-OMat) where that lies near the starting structure, and from the starting structure too where the guess goes far. A few collinear magnetic orders are tried wherever a moment survives, and the relaxation keeps the starting symmetry unless such an order lowers it. All this is at 0 K, for perfectly ordered crystals, without zero-point energy, spin–orbit coupling, a Hubbard U or long-range dispersion forces.", "caveats": ["Its PAW files were made for PBE, and in tests two programs' LDA formation energies typically differed by 0.01 eV per atom, and by 0.02 in oxides."]}, "structure": {"cell": {"a": 5.391, "b": 6.128, "c": 2.95}, "sites": [["Ru", "2a", 0, 0, 0], ["As", "4g", 0.1708, 0.3651, 0]], "relaxed_in": "LDA", "starting_structure": "a measured one from the Crystallography Open Database", "before_relaxation": {"space_group": "Pnnm", "cell": {"a": 5.428, "b": 6.183, "c": 2.968}, "sites": [["Ru", "2a", 0, 0, 0], ["As", "4g", 0.17, 0.3666, 0]]}}, "values": {"volume_Å3_per_atom": 16.24, "density_g_per_cm3": 8.55, "formation_energy_eV_per_atom": -0.43, "band_gap_eV": 0.42, "least_direct_gap_eV": 0.81, "magnetic_order": "none"}, "measured": ["Measured at an unlisted temperature: a = 5.428 Å, b = 6.183 Å and c = 2.968 Å (Acta Chemica Scandinavica A 31, 253, 1977; COD 9009914). The relaxed volume is 2.2% smaller. In the measured cell, the relaxed fractional coordinates put every atom within 0.01 Å of its measured place."], "notes_on_the_results": {"notes": ["Relaxed RuAs₂: space group Pnnm, 6 atoms in the primitive cell, 16.24 Å³ per atom, 8.55 g/cm³", "Neighbours: Ru has 6 As (2 at 2.42 and 4 at 2.45 Å) and 2 Ru at 2.95 Å [RuAs₆ octahedron, angles 74 to 106°]. As has 3 Ru (1 at 2.42 and 2 at 2.45 Å) and 1 As at 2.48 Å.", "Formation energy: −0.430 eV per atom, from hcp Ru (space group P6_3/mmc) and grey As (space group R-3m).", "Magnetism: no moments survive from a start with parallel spins.", "Band gap (LDA): 0.42 eV, indirect, from a point near k = (0.5, 0.5, 0.16) to a point near k = (0, 0, 0.25). The least direct gap is 0.81 eV, at a point near k = (0, 0.25, 0.26). Here k is in the reciprocal axes of the conventional cell."]}, "run_times": {"this_calculation": ["LDA single point, 3 runs (6 atoms): from 5 s (108 k-points, spin-polarised) to 5 s (360 k-points) on 4 vCPUs (AMD EPYC), summing to 15 s.", "LDA relaxation (6 atoms, 200 k-points, 6 steps): 13 s on 4 vCPUs (AMD EPYC).", "LDA single point with band energies, 4 runs (6 atoms, 240 k-points): from 4 s (bands at 50 k-points) to 7 s (bands at 228 k-points) on 4 vCPUs (AMD EPYC), summing to 19 s.", "Together these used 3.1 vCPU-minutes."]}}